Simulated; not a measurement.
{"formula": "ZrBi", "space_group": "Cmcm", "property": "relaxed structure and formation energy", "method": {"name": "r²SCAN", "program": "dft", "known_error": "On compounds other than oxides and halides in our tests, it missed measured formation enthalpies by 0.06 eV per atom and volumes by 1.6% on average. Its competing phases and elements may have used one too. Put on one zero, their energies agreed within 0.13 meV per atom in nine of ten, but about one magnetic run in fifty ended in another state."}, "notes": ["A learned potential took the relaxation's first steps, and DFT finished it. No distortion of lower symmetry was looked for, except any that an order of spins or orbitals brings, so the crystal may be unstable against one.", "The hull is built from a list of measured and predicted phases of these elements, in the same method. Most of those were relaxed by a learned potential and then loosely by DFT, which in a few left the potential's cell as it was.", "In our tests the cohesive energies of 22 transition metals missed by 0.4 eV per atom on average, and a compound carries its elements' errors in proportion.", "Without spin–orbit coupling, which lowers free atoms of Tl, Pb, Bi and Po, the cohesive energy is too high.", "The states at the Fermi level are averaged over about 0.1 eV.", "A label such as Zr1 counts that element's sites, in the structure's order.", "The formation energy is relative to ω-Zr (lower in r²SCAN than its usual form) and rhombohedral Bi."], "structure": {"cell": {"a": 3.883, "b": 10.844, "c": 14.461}, "sites": [["Zr", "4c", 0, 0.1122, 0.25], ["Zr", "8f", 0, 0.4287, 0.109], ["Bi", "4c", 0, 0.8261, 0.25], ["Bi", "8f", 0, 0.141, 0.0499]], "relaxed_in": "r²SCAN", "before_relaxation": {"source": "a measured one from the Crystallography Open Database", "space_group": "Cmcm", "cell": {"a": 3.858, "b": 10.77, "c": 14.325}, "sites": [["Zr", "4c", 0, 0.1088, 0.25], ["Zr", "8f", 0, 0.4281, 0.1096], ["Bi", "4c", 0, 0.8226, 0.25], ["Bi", "8f", 0, 0.1405, 0.0494]]}}, "values": {"formation_energy_eV_per_atom": -0.478, "energy_above_hull_meV_per_atom": 0, "cohesive_energy_eV_per_atom": 4.46, "band_gap_eV": 0.0, "states_at_fermi_level_per_eV_per_atom": 0.62, "unenhanced_sommerfeld_coefficient_mJ_per_K2_per_mol_of_atoms": 1.47, "density_g_per_cm3": 9.82, "volume_Å3_per_atom": 25.37, "magnetic_order": "none", "formation_energy_with_spin_orbit_eV_per_atom": -0.447, "band_gap_with_spin_orbit_eV": 0.0, "states_at_fermi_level_with_spin_orbit_per_eV_per_atom": 0.6, "dimensions_of_bonding": 3, "is_polar": false, "nearest_neighbours_Å": {"Zr–Bi": 2.91}, "neighbours": {"Zr1": "5 Bi (2 at 2.91, 2 at 3.02 and 1 at 3.10 Å) and 4 Zr at 3.45 Å", "Zr2": "7 Bi at 3.03 to 3.23 Å and 3 Zr (2 at 3.45 and 1 at 3.51 Å)", "Bi1": "7 Zr (2 at 3.02, 4 at 3.03 and 1 at 3.10 Å)", "Bi2": "6 Zr at 2.91 to 3.23 Å and 3 Bi at 3.38 Å"}, "lowest_mixture_of_other_formulas": [{"formula": "Zr8Bi9", "space_group": "P4/nmm", "share_of_atoms": 0.75, "formation_energy_eV_per_atom": -0.416, "structure_is_by_analogy": true}, {"formula": "Zr10Bi7", "space_group": "P-31m", "share_of_atoms": 0.25, "formation_energy_eV_per_atom": -0.463, "structure_is_by_analogy": true}], "energy_above_that_mixture_meV_per_atom": -50}, "measured": ["Measured at 293 K: a = 3.858 Å, b = 10.770 Å and c = 14.325 Å (Boström et al., Zeitschrift für Kristallographie - New Crystal Structures 219, 3, 2004; COD 8100032). The relaxed volume is 2.3% larger. In the measured cell, the relaxed fractional coordinates put every atom within 0.04 Å of its measured place.", "Measured: volume 24.80 Å³/atom (293 K, diffraction)."], "notes_on_the_results": {"notes": ["The values with spin–orbit coupling rest on a further run, with no atom moved. All the others leave it out. In our tests on four compounds of Pb, formation energies lay 0.12 eV per atom below measured enthalpies on average without the coupling, and 0.03 below with it. The coupling's change in the states at the Fermi level is only rough, above all near a band's edge, since its tetrahedra aren't corrected for the bands' curvature.", "Another structure of this formula, one built by analogy with a form of ZrSb, in space group P2_13, lies 10 meV per atom above the crystal.", "The relaxed crystal is itself among the listed phases, one from the Materials Project, and the Materials Project or the COD lists a sample in its space group.", "No lower state came from starting with parallel or opposed spins. The first, coarse run had moments, which died in the relaxation."]}, "run_times": {"relaxation_and_ground_state": ["r²SCAN single point, 9 runs (12 atoms): from 17 s (180 k-points, light settings) to 76 s (120 k-points, spin-polarised, light settings) on 4 vCPUs (AMD EPYC), summing to 5.7 min.", "r²SCAN single point, 3 runs: from 11 s (12 atoms, 300 k-points) to 25 s (24 atoms, 90 k-points, spin-polarised, light settings) on 16 vCPUs (AMD EPYC), summing to 52 s.", "r²SCAN relaxation, 2 runs (12 atoms, 180 k-points, spin-polarised, 6 steps): 27 to 30 s each on 16 vCPUs (AMD EPYC).", "r²SCAN single point with band energies (12 atoms, 160 k-points, bands at 150 k-points): 16 s on 16 vCPUs (AMD EPYC).", "r²SCAN single point with density of states (12 atoms, 96 k-points, 768-point k-mesh for the density of states): 18 s on 16 vCPUs (AMD EPYC).", "r²SCAN+SOC single point with density of states (12 atoms, 96 k-points, 768-point k-mesh for the density of states): 32 s on 16 vCPUs (AMD EPYC).", "Together these used 69 vCPU-minutes."]}}